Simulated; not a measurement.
{"formula": "Rb2TlZnCl5", "space_group": "I4/mcm", "property": "electric field gradients and quadrupole couplings", "method": {"name": "r²SCAN+rVV10", "program": "dft", "known_error": "In our tests on 74 crystals, 83 quadrupole couplings of various elements lay typically 10% from the measured ones, and within 25% four times in five, though small ones can be far off."}, "notes": ["The gradients are for atoms at rest. Vzz is the tensor's principal value of largest size. A coupling is the size of eQVzz/h, for the isotope's tabulated quadrupole moment Q (Stone, IAEA, INDC(NDS)-0833, 2021). A site's number counts its element's sites in the structure's order.", "Spin–orbit coupling is left out, which can move the gradients at and beside Tl. In our tests it moved some heavy elements' by next to nothing, and Bi's in Bi₂Se₃ by over half.", "We haven't compared a gradient at Tl with measurement, so the known error doesn't cover it.", "The remaining notes are on the crystal's structure and ground state.", "Without spin–orbit coupling, the gap in r²SCAN+rVV10 of a halide of Tl or Pb is typically about 10% too narrow.", "With spin–orbit coupling a gap in r²SCAN+rVV10 is usually too narrow, so it needn't be nearer the real one than the gap without."], "structure": {"cell": {"a": 8.634, "c": 13.851}, "sites": [["Rb", "8h", 0.158, 0.658, 0], ["Tl", "4a", 0, 0, 0.25], ["Zn", "4b", 0, 0.5, 0.25], ["Cl", "4c", 0, 0, 0], ["Cl", "16l", 0.1482, 0.6482, 0.3465]], "relaxed_in": "r²SCAN+rVV10", "starting_structure": "a calculated one from the Alexandria database"}, "values": {"sites": {"Rb": {"Vzz_1e21_V_per_m2": -4.03, "asymmetry": 0.02, "isotope": "87Rb", "quadrupole_coupling_size_MHz": 13.0, "highest_NQR_line_MHz": 6.51}, "Tl": {"Vzz_1e21_V_per_m2": -5.6, "asymmetry": 0.0}, "Zn": {"Vzz_1e21_V_per_m2": -0.6, "asymmetry": 0.0, "isotope": "67Zn", "quadrupole_coupling_size_MHz": 1.76, "highest_NQR_line_MHz": 0.527}, "Cl1": {"Vzz_1e21_V_per_m2": 2.83, "asymmetry": 0.0, "Vzz_axis": "along c (towards a neighbouring Tl)", "isotope": "35Cl", "quadrupole_coupling_size_MHz": 5.59, "highest_NQR_line_MHz": 2.79}, "Cl2": {"Vzz_1e21_V_per_m2": 9.34, "asymmetry": 0.12, "Vzz_axis": "towards a neighbouring Zn", "isotope": "35Cl", "quadrupole_coupling_size_MHz": 18.5, "highest_NQR_line_MHz": 9.25}}}, "ground_state": {"method": "r²SCAN+rVV10", "program": "dft", "energy_above_hull_meV_per_atom": 20, "magnetic_order": "none"}, "notes_on_the_results": {"notes": ["By Löwdin's projections, Cl1's p orbital along the axis of Vzz holds 1.86 electrons, and the two across it 1.94 each on average; Cl2's p orbital along the axis of Vzz holds 1.82 electrons, and the two across it 1.93 each on average. These counts move charge from anions to cations, so they compare only between sites with like neighbours, and to about 0.03 electron. In our tests an imbalance of under 0.2 electron followed the gradient poorly."]}, "run_times": {"this_property": ["r²SCAN+rVV10 single point with electric field gradients (18 atoms, 75 k-points): 43 s on 4 vCPUs (Intel Xeon).", "r²SCAN+rVV10 single point (18 atoms, 75 k-points): 45 s on 4 vCPUs (Intel Xeon).", "Together these used 5.9 vCPU-minutes."]}}